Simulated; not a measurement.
{"formula": "CaCl2·2H2O", "space_group": "Pbcn", "property": "band gap", "method": {"name": "HSE06, without phonons or spin–orbit coupling, but for the values that name the coupling", "program": "dft"}, "notes": ["HSE06's band edges were sought on its k-mesh, at points where the ground state's bands lie at or near their edges, and where its own levels pointed to a narrower gap. So a place that symmetry doesn't fix is usually taken from those bands, and is only rough.", "Coordinates of k are in the reciprocal axes of the conventional cell.", "The remaining notes are on the crystal's structure and ground state.", "A real form can lie above another if it is made at high pressure or temperature. DFT can also misrank two forms, as r²SCAN puts rutile above anatase, and hcp Co above bcc."], "caution": "The crystal's structure or ground state is in some doubt; see the notes after the results.", "values": {"band_gap_eV": 6.88, "gap_type": "indirect, but nearly direct", "valence_top_at": "near k = (0.3, 0, 0)", "conduction_bottom_at": "Γ", "least_direct_gap_eV": 6.89, "least_direct_gap_at": "Γ", "band_gap_with_spin_orbit_eV": 6.88}, "structure": {"cell": {"a": 5.85, "b": 7.326, "c": 11.829}, "sites": [["Ca", "4c", 0, 0.2389, 0.25], ["O", "8d", 0.2258, 0.2809, 0.611], ["H", "8d", 0.0795, 0.2172, 0.6123], ["H", "8d", 0.2305, 0.3492, 0.5404], ["Cl", "8d", 0.218, 0.0337, 0.8693]], "relaxed_in": "r²SCAN+rVV10", "starting_structure": "a calculated one from the Alexandria database"}, "ground_state": {"method": "r²SCAN+rVV10", "program": "dft", "energy_above_hull_meV_per_atom": 18, "band_gap_eV": 5.99, "magnetic_order": "none"}, "notes_on_the_results": {"notes": ["Spin–orbit coupling doesn't change the gap in r²SCAN on this structure, and so is taken not to change HSE06's.", "The remaining notes are on the crystal's structure and ground state.", "The crystal's relaxation moved far from the starting structure.", "The crystal lies 18 meV per atom above another structure of this formula, one built by analogy with a form of SrO₂H₄Cl₂, in space group C2/c."], "on_the_method": {"known_error": "In our tests on 19 crystals other than halides to which it gave over 6 eV, HSE06 missed the measured gap, mostly an edge of absorption, by 0.65 eV on average, and was usually too narrow."}}, "run_times": {"this_property": ["HSE06 single point with band energies (36 atoms, 18 k-points, bands at 7 k-points): 18 s on 16 vCPUs (AMD EPYC).", "r²SCAN single point (36 atoms, 16 k-points): 17 s on 4 vCPUs (Intel Xeon).", "r²SCAN single point (36 atoms, 80 k-points): 10 s on 16 vCPUs (AMD EPYC).", "r²SCAN single point with band energies, 2 runs (36 atoms, 16 k-points): 6 s (bands at 12 k-points) and 25 s (bands at 59 k-points) on 16 vCPUs (Intel Xeon).", "r²SCAN+SOC single point with band energies (36 atoms, 16 k-points, with a search for the band edges over many further k-points): 41 s on 16 vCPUs (Intel Xeon).", "Together these used 28 vCPU-minutes.", "Of these, the runs added for a study of the band edges with spin–orbit coupling (methods run: r²SCAN, r²SCAN+SOC) used 23 vCPU-minutes.", "A calculation may also rest on runs that weren't added for it."]}}